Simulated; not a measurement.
{"formula": "PrRh3B2", "space_group": "P6/mmm", "property": "relaxed structure and formation energy", "method": {"name": "r²SCAN", "program": "our DFT code", "known_error": "On compounds of trivalent lanthanides with 4f in the core in our tests, it missed measured volumes by 1.5% and five formation enthalpies by 0.1 eV per atom on average. Its competing phases and elements may have used one too. Put on one zero, their energies agreed within 0.13 meV per atom in nine of ten, but about one magnetic run in fifty ended in another state."}, "notes": ["A learned potential took the relaxation's first steps, and DFT finished it. No distortion of lower symmetry was looked for, except any that an order of spins or orbitals brings, so the crystal may be unstable against one.", "The hull is built from a list of measured and predicted phases of these elements, in the same method. Most of those were relaxed by a learned potential and then loosely by DFT, which in a few left the potential's cell as it was.", "The states at the Fermi level are averaged over about 0.1 eV.", "The formation energy is relative to double hcp Pr, fcc Rh and α-rhombohedral B.", "Our list of phases has no other structure of this formula, so none was compared.", "Pr is calculated as trivalent, with its 4f electrons held in the core, so their moment and levels are left out. Its PAW file is pslibrary's, regenerated with an added f projector that was set by agreement with VASP.", "Holding 4f in the core leaves false steps in formation energy from one lanthanide to the next. The energy above the hull mostly cancels these steps. A frozen 4f shell overstates the lanthanides' contraction. In our r²SCAN tests against measured cells, insulators' volumes were typically 2% too large with Pr or Nd and 1 to 2% too small with Dy to Tm, against 0.5% too large with Y, La or Lu."], "structure": {"cell": {"a": 5.483, "c": 3.119}, "sites": [["Pr", "1a", 0, 0, 0], ["Rh", "3g", 0.5, 0, 0.5], ["B", "2c", "1/3", "2/3", 0]], "relaxed_in": "r²SCAN", "before_relaxation": {"source": "a measured one from the Crystallography Open Database", "space_group": "P6/mmm", "cell": {"a": 5.461, "c": 3.105}, "sites": [["Pr", "1a", 0, 0, 0], ["Rh", "3g", 0.5, 0, 0.5], ["B", "2c", "1/3", "2/3", 0]]}}, "values": {"formation_energy_eV_per_atom": -0.703, "energy_above_hull_meV_per_atom": 18, "band_gap_eV": 0.0, "states_at_fermi_level_per_eV_per_atom": 0.52, "unenhanced_sommerfeld_coefficient_mJ_per_K2_per_mol_of_atoms": 1.23, "density_g_per_cm3": 9.64, "volume_Å3_per_atom": 13.54, "magnetic_order_without_4f_moments": "none", "dimensions_of_bonding": 3, "is_polar": false, "nearest_neighbours_Å": {"Rh–B": 2.22, "Pr–Pr": 3.12}, "neighbours": {"Pr": "2 Pr at 3.12 Å, 12 Rh at 3.15 Å and 6 B at 3.17 Å", "Rh": "4 B at 2.22 Å, 6 Rh (4 at 2.74 and 2 at 3.12 Å) and 4 Pr at 3.15 Å", "B": "6 Rh at 2.22 Å and 3 Pr at 3.17 Å [BRh₆Pr₃ tricapped trigonal prism]"}, "lowest_mixture_of_other_formulas": [{"formula": "Pr2Rh5B4", "space_group": "Fmmm", "share_of_atoms": 0.55, "formation_energy_eV_per_atom": -0.743, "structure_is_by_analogy": true}, {"formula": "Pr2Rh9B6", "space_group": "P6/mmm", "share_of_atoms": 0.283, "formation_energy_eV_per_atom": -0.684, "structure_is_by_analogy": true}, {"formula": "PrRh3B", "space_group": "Pm-3m", "share_of_atoms": 0.167, "formation_energy_eV_per_atom": -0.711, "structure_is_from": "the Materials Project"}], "energy_above_that_mixture_meV_per_atom": 18}, "measured": ["Measured at an unlisted temperature: a = 5.461 Å and c = 3.105 Å (Ku et al., Solid State Communications, 1980; COD 1510809). The relaxed volume is 1.3% larger.", "Measured: volume 13.37 Å³/atom (diffraction)."], "notes_on_the_results": {"notes": ["The relaxed crystal is itself among the listed phases, one from the Materials Project, and the Materials Project or the COD lists a sample in its space group.", "No lower state came from starting with parallel or opposed spins. The first, coarse run had moments, which died in the relaxation."]}, "run_times": {"relaxation_and_ground_state": ["Our DFT code, r²SCAN single point, 11 runs: from 6 s (6 atoms, 588 k-points, light settings) to 17 s (12 atoms, 294 k-points, spin-polarised, light settings) on 4 vCPUs (AMD EPYC), summing to 1.7 min.", "Our DFT code, r²SCAN single point, 3 runs (12 atoms, spin-polarised, light settings): from 9 s (294 k-points) to 16 s (288 k-points) on 16 vCPUs (AMD EPYC), summing to 40 s.", "Our DFT code, r²SCAN relaxation, 2 runs (6 atoms, 588 k-points, spin-polarised, 6 steps): 8 to 11 s each on 16 vCPUs (AMD EPYC).", "Our DFT code, r²SCAN relaxation (6 atoms, 1,296 k-points, 4 steps): 14 s on 4 vCPUs (AMD EPYC).", "Our DFT code, r²SCAN single point with band energies (6 atoms, 637 k-points, bands at 223 k-points): 9 s on 4 vCPUs (AMD EPYC).", "Together these used 24 vCPU-minutes."]}}